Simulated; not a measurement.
{"formula": "SmAlO3", "space_group": "Pnma", "property": "relaxed structure and ground state", "method": {"name": "MS2", "program": "VASP 6.6.1", "in_general": "The crystal is relaxed with density functional theory in VASP, a plane-wave PAW code, using MS2, a meta-GGA functional, with spin. DFT starts from a learned potential's guess (PET-MAD or PET-OMat) where that lies near the starting structure, and from the starting structure too where the guess goes far. A few collinear magnetic orders are tried wherever a moment survives, and the relaxation keeps the starting symmetry unless such an order lowers it. All this is at 0 K, for perfectly ordered crystals, without zero-point energy, spin–orbit coupling, a Hubbard U or long-range dispersion forces. VASP gives the energies, forces and stresses, and our own optimiser moves the atoms and the cell, with the stress corrected for the finite cutoff. In our tests, runs on one structure settled in states up to 0.17 eV per atom apart, and volumes were up to 8% too small.", "caveats": ["Sm's empty 4f level may really lie below the conduction band, and narrow the gap.", "Holding 4f in the core can leave false steps in formation energy against La and Lu, which keep it in the valence. We haven't measured them in MS2. A frozen 4f shell overstates the lanthanides' contraction. In our r²SCAN tests against measured cells, insulators' volumes were typically 2% too large with Pr or Nd and 1 to 2% too small with Dy to Tm, against 0.5% too large with Y, La or Lu.", "Our PAW files hold the 4f electrons of Sm in the core, as those of a trivalent ion, so its 4f moments and levels are left out unless a method treats that shell by name."]}, "notes": ["Sm is calculated as trivalent, with its 4f electrons held in the core, so their moment and levels are left out.", "Holding 4f in the core can leave false steps in formation energy against La and Lu, which keep it in the valence. We haven't measured them in MS2. A frozen 4f shell overstates the lanthanides' contraction. In our r²SCAN tests against measured cells, insulators' volumes were typically 2% too large with Pr or Nd and 1 to 2% too small with Dy to Tm, against 0.5% too large with Y, La or Lu. Sm's empty 4f level may really lie below the conduction band, and narrow the gap."], "structure": {"cell": {"a": 5.275, "b": 7.455, "c": 5.265}, "sites": [["Sm", "4c", 0.0302, 0.25, 0.492], ["Al", "4a", 0, 0, 0], ["O", "4c", 0.4887, 0.25, 0.5707], ["O", "8d", 0.2221, 0.5379, 0.7231]], "relaxed_in": "MS2", "starting_structure": "a measured one from the Crystallography Open Database", "before_relaxation": {"space_group": "Pnma", "cell": {"a": 5.29, "b": 7.474, "c": 5.291}, "sites": [["Sm", "4c", 0.024, 0.25, 0.495], ["Al", "4a", 0, 0, 0], ["O", "4c", 0.4903, 0.25, 0.5644], ["O", "8d", 0.223, 0.5335, 0.7234]]}}, "values": {"volume_Å3_per_atom": 10.35, "density_g_per_cm3": 7.23, "formation_energy_eV_per_atom": -3.406, "band_gap_eV": 4.93, "least_direct_gap_eV": 4.95, "magnetic_order_without_4f_moments": "none"}, "measured": ["Measured at an unlisted temperature: a = 5.290 Å, b = 7.474 Å and c = 5.291 Å (Marezio et al., Journal of Solid State Chemistry 4, 11, 1972; COD 1524853). The relaxed volume is 1.0% smaller. In the measured cell, the relaxed fractional coordinates put every atom within 0.04 Å of its measured place."], "notes_on_the_results": {"notes": ["Relaxed SmAlO₃: space group Pnma, 20 atoms in the primitive cell, 10.35 Å³ per atom, 7.23 g/cm³", "Neighbours: Sm has 10 O at 2.31 to 2.97 Å [2 more O at 3.08 Å]. Al has 6 O (2 at 1.89 and 4 at 1.90 Å) [AlO₆ octahedron]. O1 has 2 Al at 1.90 Å (157° apart) and 4 Sm (2 at 2.31 to 2.45 and 2 at 2.89 to 2.97 Å). O2 has 2 Al at 1.89 and 1.90 Å (159° apart) and 3 Sm (1 at 2.36, 1 at 2.49 and 1 at 2.67 Å). The shortest Sm–Al distance is 3.10 Å, Sm–Sm 3.67 Å and Al–Al 3.73 Å.", "Formation energy: −3.406 eV per atom, from rhombohedral Sm (space group R-3m), fcc Al (space group Fm-3m) and O₂ molecules.", "Magnetism: no moments survive from a start with parallel spins. Sm's 4f moment is left out, since its 4f electrons are held in the core.", "Band gap (MS2): 4.93 eV, indirect, from the zone-boundary point k = (0.5, 0, 0.5) to Γ. The least direct gap is 4.95 eV, at Γ. Here k is in the reciprocal axes of the conventional cell."]}, "run_times": {"this_calculation": ["The learned potential PET-OMat, first guess at the structure, which DFT may not use (20 atoms): 14 s on 4 vCPUs (AMD EPYC).", "VASP, MS2 single point, 2 runs (20 atoms): 3.4 min (96 k-points) and 3.8 min (24 k-points, spin-polarised, light settings) on 4 vCPUs (AMD EPYC).", "The learned potential PET-OMat, finite-difference Hessian to precondition DFT's relaxation (20 atoms): 11 s on 4 vCPUs (Intel Xeon).", "VASP, MS2 relaxation (20 atoms, 24 k-points, 3 steps): 2.3 min on 16 vCPUs (AMD EPYC).", "VASP, MS2 single point with band energies (20 atoms, 54 k-points, bands at 101 k-points): 7.2 min on 16 vCPUs (AMD EPYC).", "Together these used 3.0 vCPU-hours."]}}